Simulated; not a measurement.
{"formula": "Li6CaCeO6", "space_group": "P-31c", "property": "Bader charges", "method": {"name": "r²SCAN, with Bader's analysis of the density", "program": "our DFT code", "known_error": "In our tests on over 100 crystals, our DFT code's and VASP's mean charges of an element differed by 0.01 e in the median, and by about 0.3 e at most, in perchlorates, where our DFT code's match a calculation with all the electrons."}, "notes": ["A Bader charge is not an oxidation state: in a salt it's usually smaller, and in an alloy it also counts how the atoms share the space.", "Our own script averages the atoms' charges, and gives any maximum of the density on a bond between two like atoms of a non-metal or metalloid to those atoms.", "The remaining notes are on the crystal's structure and ground state.", "The gap in r²SCAN is typically 20 to 30% too narrow, by our tests."], "values": {"mean_charges_e": {"Li": 0.88, "Ca": 1.52, "Ce": 2.25, "O": -1.51}, "mean_basin_volumes_Å3": {"Li": 3.1, "Ca": 11.4, "Ce": 15.8, "O": 18.2}}, "structure": {"cell": {"a": 5.798, "c": 10.649}, "sites": [["Li", "12i", 0.0594, 0.3684, 0.5638], ["Ca", "2a", 0, 0, 0.25], ["Ce", "2c", "1/3", "2/3", 0.25], ["O", "12i", 0.042, 0.3459, 0.3818]], "relaxed_in": "r²SCAN", "starting_structure": "a calculated one from the Materials Project"}, "ground_state": {"method": "r²SCAN", "program": "our DFT code", "energy_above_hull_meV_per_atom": 44, "magnetic_order": "none"}, "run_times": {"this_property": ["Our DFT code, r²SCAN single point with Bader charges (28 atoms, 196 k-points): 10 s on 16 vCPUs (Intel Xeon)."]}}